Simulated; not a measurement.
{"formula": "In2AsP", "space_group": "I-42d", "property": "Raman spectrum", "method": {"name": "harmonic modes at Γ, from force constants by displacements in r²SCAN+rVV10, and Born charges and Raman tensors by perturbation theory in r²SCAN, with Placzek's formula for a powder's areas at 532 nm and 300 K, off resonance", "program": "The DFT code, with our own scripts for the modes, their symmetries and their areas", "known_error": "In our tests on 40 insulators, half of 110 measured Raman lines were met within 1.4%, and nine in ten within 7%."}, "notes": ["Strongest means of largest area. Widths aren't calculated, and a narrow line may stand taller.", "Only a few kinds of bond are examined in naming a mode's motion, so it may also stretch others."], "caution": "Some of these results are doubtful; see the notes after them.", "structure": {"cell": {"a": 5.984, "c": 11.958}, "sites": [["In", "8d", 0.2606, 0.25, 0.125], ["As", "4a", 0, 0, 0], ["P", "4b", 0, 0, 0.5]], "relaxed_in": "r²SCAN+rVV10", "starting_structure": "a calculated one from the Alexandria database"}, "values": {"lines_allowed_by_symmetry": 13, "strongest_line_cm-1": null, "strongest_line_percent_of_area": null, "strongest_line_efficiency_1e-9_per_cm_per_sr": null, "total_efficiency_1e-9_per_cm_per_sr": null, "lines": [{"frequency_cm-1": 57, "symmetry": "E", "area_percent_of_strongest": null, "kinetic_energy_and_motion": "In 75%, As 21%"}, {"frequency_cm-1": 74, "symmetry": "E", "area_percent_of_strongest": null, "kinetic_energy_and_motion": "In 86%"}, {"frequency_cm-1": 86, "symmetry": "B1", "area_percent_of_strongest": null, "kinetic_energy_and_motion": "In 77%, As 19%"}, {"frequency_cm-1": 87, "symmetry": "B2", "area_percent_of_strongest": null, "kinetic_energy_and_motion": "In 80%"}, {"frequency_cm-1": 153, "symmetry": "A1", "area_percent_of_strongest": null, "kinetic_energy_and_motion": "In 100%"}, {"frequency_cm-1": 204, "symmetry": "E", "area_percent_of_strongest": null, "kinetic_energy_and_motion": "As 79%, In 18%; stretches In–As"}, {"frequency_cm-1": 212, "symmetry": "B1", "area_percent_of_strongest": null, "kinetic_energy_and_motion": "As 81%, In 18%; stretches In–As"}, {"frequency_cm-1": 216, "symmetry": "B2", "area_percent_of_strongest": null, "kinetic_energy_and_motion": "As 65%, In 35%; stretches In–As"}, {"frequency_cm-1": 223, "symmetry": "E", "area_percent_of_strongest": null, "kinetic_energy_and_motion": "As 70%, In 29%; stretches In–As"}, {"frequency_cm-1": 299, "symmetry": "E", "area_percent_of_strongest": null, "kinetic_energy_and_motion": "P 89%; stretches In–P"}, {"frequency_cm-1": 310, "symmetry": "B2", "area_percent_of_strongest": null, "kinetic_energy_and_motion": "P 84%, In 16%; stretches In–P"}, {"frequency_cm-1": 321, "symmetry": "B1", "area_percent_of_strongest": null, "kinetic_energy_and_motion": "P 95%; stretches In–P"}, {"frequency_cm-1": 324, "symmetry": "E", "area_percent_of_strongest": null, "kinetic_energy_and_motion": "P 86%; stretches In–P"}], "optical_modes_by_where_symmetry_allows_them": {"Raman": "A1 + 3B1", "Raman and infrared": "3B2 + 6E", "neither Raman nor infrared": "2A2"}, "mean_electronic_permittivity": 11.02}, "ground_state": {"method": "r²SCAN+rVV10", "program": "dft", "energy_above_hull_meV_per_atom": 2, "magnetic_order": "none"}, "notes_on_the_results": {"notes": ["In r²SCAN+rVV10 the least direct gap is only 0.59 eV, under our limit of 0.7 eV, below which a response of third order depends strongly on the gap, and may not be converged. So the lines' areas are unsettled, and nothing that rests on them counts as a value.", "By the unsettled areas, the line of largest area, at 223 cm⁻¹ and of symmetry E, has an efficiency of 1894 × 10⁻⁹ per cm and steradian, and 28% of the area of all the transverse lines. Together, they have 6765 × 10⁻⁹ per cm and steradian.", "The line at 299 cm⁻¹ is 91% as strong as the strongest, so a small error could make them change places.", "With a least direct gap of only 0.59 eV in r²SCAN+rVV10, the Raman strengths are rough, and in our test a gap of 1.2 eV gave ZnO the wrong strongest line. They grow fast as a gap narrows, so any error in the gap shows in them, and a laser of 2.33 eV that is near the real gap, or above it, gives other strengths, by resonance.", "Polar modes are given at their transverse frequencies, with only the Raman area that is scattered within about 15 cm⁻¹ of those. Their longitudinal and oblique waves scatter at other frequencies, up to 334 cm⁻¹, and are left out of the lines, the total and the shares.", "A separate calculation of its harmonic spectrum, by frozen waves, found no imaginary mode at its own wavevectors.", "The remaining notes are on the crystal's structure and ground state.", "At its size, the gap in r²SCAN+rVV10 is typically 20 to 40% too narrow, by our tests, and can be under half the real one."]}, "run_times": {"this_property": ["r²SCAN+rVV10 finite-difference Γ-point phonons with their ground state (8 atoms, 200 k-points): 59 s on 16 vCPUs (AMD EPYC).", "r²SCAN DFPT permittivity and Born charges with their ground state (8 atoms, 200 k-points, further k-points of its own for the field's response): 31 s on 16 vCPUs (AMD EPYC).", "r²SCAN DFPT Raman tensors and χ⁽²⁾ with their ground state (8 atoms, 4×4×4 k-mesh, 9×9×9 k-mesh for the density and further k-points of its own for the field's response): 9.1 min on 16 vCPUs (AMD EPYC).", "Together these used 2.8 vCPU-hours."]}}